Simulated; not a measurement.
{"formula": "Ti2V3W2", "space_group": "R-3m", "property": "magnetic moments under pressure", "method": {"name": "r²SCAN, from cells of slightly less and more volume with the shape and atoms relaxed, at 0 K", "program": "dft", "known_error": "In our tests of r²SCAN on three strongly magnetic metals, the net moment's fall with pressure was within 12% of the measured one in two of them, but three times too small in YFe₂, and in 29 crystals whose d ln m/d ln V was 1 or more, another meta-GGA found no magnetic order in half, and typically differed by a factor of two in the rest."}, "notes": ["The values leave out spin–orbit coupling.", "The remaining notes are on the crystal's structure and ground state.", "A non-collinear magnetic order, of which none was calculated, may be lower.", "r²SCAN can give a metal moments that are too large, or that the real one lacks, and can choose the wrong order.", "r²SCAN's large moments on V made several metals' volumes over 5% too large in our tests."], "structure": {"cell": {"a": 4.398, "c": 19.078}, "sites": [["Ti", "6c", 0, 0, 0.425], ["V", "3a", 0, 0, 0], ["V", "6c", 0, 0, 0.2866], ["W", "6c", 0, 0, 0.1432]], "relaxed_in": "r²SCAN", "starting_structure": "a calculated one from the Alexandria database"}, "values": {"log_moment_slope_with_log_volume": 2.29, "hydrostatic_bulk_modulus_GPa": 174}, "ground_state": {"method": "r²SCAN", "program": "dft", "energy_above_hull_meV_per_atom": 33, "magnetic_order": "antiferromagnetic"}, "notes_on_the_results": {"notes": ["With 2% less and more volume (steps of 0.02 in ln V), and the shape and atoms relaxed, in the same magnetic order, the pressure changes by +3.61 and −3.37 GPa, which is a bulk modulus of 174 GPa. Each 1% of volume changes a by 0.31% and c by 0.38%.", "The integral of the spin density's size, which is 0.67 μB per atom, changes by −4.74% when squeezed and by +4.43% when stretched, so d ln m/d ln V is 2.29."]}, "run_times": {"this_property": ["r²SCAN relaxation in a fixed cell, 5 runs (14 atoms, 432 k-points, spin-polarised): from 21 s (2 steps) to 72 s (4 steps) on 16 vCPUs, summing to 3.3 min."]}}